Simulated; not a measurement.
{"formula": "Ba(NH3)(BH4)2", "space_group": "Pnma", "property": "Seebeck coefficient against doping and temperature", "of": {"carriers": "holes"}, "method": {"name": "Boltzmann equation at a constant relaxation time, on r²SCAN's bands with spin–orbit coupling", "program": "The DFT code and BoltzTraP2 26.3.1", "known_error": "In our only tests with gaps over 1 eV in r²SCAN, on three oxides and TiCoSb, whose gaps reach 2.2 eV, it fell short of all 14 measured coefficients, typically by a third. Our checks add no k-points between the lines that a note describes, so a value can occasionally be off by several times what they show, above all where many bands cross near an edge, as in a supercell."}, "notes": ["Each mass is that of one parabolic band with as many holes and the same conductivity or Seebeck coefficient.", "The values without an axis are for grains of all orientations side by side.", "While one sign of carrier conducts, the coefficient depends on how the relaxation time changes with energy, and not on its length. The second set of values has scattering in proportion to the density of states, which in doped crystals missed measurements by more, nearly always falling short, and sometimes had the wrong sign.", "Doping only moves the Fermi level in the static crystal's bands, which is crude at 10²¹ per cm³. Phonon drag and polarons are left out, and whether the crystal can be so doped or so heated isn't calculated.", "The remaining notes are on the crystal's structure and ground state.", "The gap in r²SCAN is typically 20 to 30% too narrow, by our tests."], "caution": "Some of these results are doubtful; see the notes after them.", "structure": {"cell": {"a": 12.733, "b": 5.007, "c": 9.178}, "sites": [["Ba", "4c", 0.1598, 0.25, 0.073], ["B", "4c", 0.228, 0.25, 0.3921], ["B", "4c", 0.4737, 0.25, 0.6603], ["N", "4c", 0.3813, 0.25, 0.0568], ["H", "4c", 0.1334, 0.25, 0.3718], ["H", "4c", 0.244, 0.25, 0.5233], ["H", "4c", 0.3921, 0.25, 0.7296], ["H", "4c", 0.4032, 0.25, 0.9504], ["H", "4c", 0.4503, 0.25, 0.5306], ["H", "8d", 0.0248, 0.0498, 0.8136], ["H", "8d", 0.0852, 0.5877, 0.6039], ["H", "8d", 0.2328, 0.5518, 0.835]], "relaxed_in": "r²SCAN", "starting_structure": "a measured one from the Crystallography Open Database"}, "values": {"net_doping_per_cm3": [1e+18, 1e+19, 1e+20, 1e+21], "seebeck_coefficient_microvolt_per_K": {"300 K": [768, 570, 371, 169], "600 K": [794, 595, 396, 193], "900 K": [810, 612, 413, 211]}, "seebeck_coefficient_with_scattering_by_density_of_states_microvolt_per_K": {"300 K": [764, 565, 367, 170], "600 K": [800, 601, 403, 201], "900 K": [819, 621, 422, 221]}, "seebeck_coefficient_by_axis_microvolt_per_K": {"a": {"300 K": [null, null, null, 181], "600 K": [798, 599, 400, 195], "900 K": [809, 610, 412, 208]}, "b": {"300 K": [755, 557, 358, 156], "600 K": [794, 595, 396, 195], "900 K": [817, 619, 420, 220]}, "c": {"300 K": [756, 558, 359, 158], "600 K": [783, 584, 386, 181], "900 K": [801, 603, 404, 202]}}, "conductivity_over_relaxation_time_1e18_per_ohm_m_s": {"300 K": [0.0037, 0.037, 0.37, 3.5], "600 K": [0.0025, 0.025, 0.25, 2.3], "900 K": [0.0018, 0.018, 0.18, 1.7]}, "conductivity_over_relaxation_time_by_axis_1e18_per_ohm_m_s": {"a": {"300 K": [null, null, null, 5.1], "600 K": [0.0038, 0.038, 0.37, 3.5], "900 K": [0.0028, 0.028, 0.27, 2.5]}, "b": {"300 K": [0.0039, 0.039, 0.38, 3.4], "600 K": [0.0025, 0.025, 0.25, 2.2], "900 K": [0.0018, 0.018, 0.18, 1.7]}, "c": {"300 K": [0.0021, 0.021, 0.21, 1.9], "600 K": [0.0013, 0.013, 0.13, 1.2], "900 K": [0.00091, 0.0091, 0.09, 0.82]}}, "fermi_level_below_the_valence_band_top_eV": {"300 K": [-0.18, -0.12, -0.06, 0.0], "600 K": [-0.41, -0.29, -0.17, -0.04], "900 K": [-0.64, -0.46, -0.28, -0.1]}, "conductivity_mass_in_electron_masses": {"300 K": [7.6, 7.6, 7.6, 8.2], "600 K": [11, 11, 11, 12], "900 K": [15, 15, 15, 17]}, "seebeck_mass_in_electron_masses": {"300 K": [8.4, 8.4, 8.3, 7.3], "600 K": [5.1, 5.1, 5.1, 4.5], "900 K": [3.9, 3.9, 3.8, 3.5]}, "highest_power_factor_over_relaxation_time_1e10_W_per_m_K2_s": {"300 K": 10, "600 K": 8.6, "900 K": 7.5}, "doping_at_that_power_factor_per_cm3": {"300 K": 8e+20, "600 K": 9e+20, "900 K": 1e+21}, "seebeck_coefficient_at_that_power_factor_microvolt_per_K": {"300 K": 193, "600 K": 200, "900 K": 211}, "gap_of_these_bands_eV": 6.34}, "ground_state": {"method": "r²SCAN", "program": "dft", "energy_above_hull_meV_per_atom": 0, "magnetic_order": "none"}, "notes_on_the_results": {"notes": ["The holes are so heavy that they may hop rather than move in bands, which the calculation assumes.", "The bands have a gap of 6.34 eV, against a gap of 6.34 eV without spin–orbit coupling.", "The sums count the calculated bands' states within 1.2 eV of the band edges, with BoltzTraP2's limit on the Fermi function's argument (fd._FD_XMAX) set to 60. For the second set, our script finds the mean squared velocity at each energy in bins of 0.005 meV, on up to eight randomly shifted k-meshes.", "BoltzTraP2 interpolated the bands from 450 k-points that symmetry leaves distinct, and misses further points near the edges by about 1 meV. The crystal's lattice planes lie up to 12.7 Å apart, so each k-point near a band edge was put on a line of 16 across the zone, at right angles to those planes. As a check, the sums were repeated with lines of half as many, and with a Fourier series that is smoother from one line to the next, each time with other random shifts. That changes the given tables of Seebeck coefficients and conductivities by 5% or less, with a coefficient's size taken as at least 86 μV/K and at most 500. Any that it changes by over 5%, or doesn't give, is null, as is an axis's coefficient wherever its conductivity is. So is any mass or power factor that rests on one, or itself changes by over 10%, or whose best doping isn't settled.", "The highest power factor is sought among the dopings of 10¹⁷ to 10²¹ per cm³ that give the coefficient the carriers' own sign, and leave the Fermi level within 0.5 eV of the gap. At 900 K it is still rising at one of those limits.", "The remaining notes are on the crystal's structure and ground state.", "Its volume ends 5% smaller than in the measured structure from which it began, which is beyond the usual error.", "The crystal's relaxation began in space group P2_12_12_1 with 60 atoms in the primitive cell, and ended within 0.03 Å of the higher symmetry of space group Pnma."]}, "run_times": {"this_property": ["r²SCAN+SOC single point with band energies, 3 runs (60 atoms, 16 k-points): from 40 s (bands at 9 k-points) to 88 s (bands at 92 k-points) on 16 vCPUs, summing to 3.4 min.", "r²SCAN+SOC single point with band energies, 2 runs (60 atoms, 16 k-points): 4.3 min (bands at 182 k-points) and 7.5 min (bands at 183 k-points) on 16 vCPUs (Intel Xeon).", "BoltzTraP2, band interpolation and Boltzmann transport, 3 runs (60 atoms, 34 bands): from 27 s (247 irreducible k-points) to 36 s (450 irreducible k-points) on 4 vCPUs (AMD EPYC), summing to 93 s.", "Together these used 4.2 vCPU-hours."]}}